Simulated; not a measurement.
{"formula": "MgAl2", "space_group": "I4_1/amd", "property": "barrier to an atom's migration", "of": {"atom": "Al", "mechanism": "interstitial", "path": "the easiest"}, "method": {"name": "r²SCAN in a supercell, on paths from nudged elastic bands in the learned potential PET-MAD", "program": "The DFT code, with UPET 0.3.1 and ASE 3.30 for the paths", "known_error": "For self-interstitials in our tests, plain r²SCAN was within 0.06 eV of the measured barrier in four pure metals, and 0.8 eV above it in platinum."}, "notes": ["The barrier is the least energy, above the lowest form of one isolated interstitial, at which the hops that were found join into an endless path. The energy to make the interstitial, its binding to other defects, and zero-point motion are left out.", "The supercell has 108 atoms and repeats every 12.4 Å, with the crystal's lattice held. The interstitial is neutral, since the crystal is a metal.", "The potential's own figures, the hops' lengths and the size corrections come from structures that the learned potential PET-MAD relaxed and DFT didn't. The potential was trained on r²SCAN.", "Each energy has its own size correction, for the strain between the defect and its periodic copies, which the potential finds in a cell of 216 atoms.", "An element's sites are numbered in the order in which the structure lists them.", "The search follows a limited number of forms and hops, and can miss a lower path.", "Fixed settings of the search for hops, unless a run says otherwise: BFGS relaxes the defect's forms to 0.015 eV/Å or for 150 steps, whichever comes first. Each hop is first relaxed halfway along, in up to 5 of the roomiest ways past the atoms in between. Only hops that may bear on a barrier, and a few more, get a band, by one of those ways. Another way gets one only if its middle lies below that band's top, so a lower way can be missed. A band starts with 5 to 9 images between its ends, and has springs of 1 eV/Å² and the improved tangent. FIRE moves it to 0.3 eV/Å or for 25 steps, and then, with its top image climbing and looser limits for the others, to 0.04 eV/Å or for 80 steps. A band that passes a resting place is split there. A top image that hasn't settled is then moved on its own, by BFGS. A hop is given up if its ends relax to other places, if over 0.12 eV/Å is left on its top image, or if an atom jumps over 2.2 Å between images. In a larger cell BFGS relaxes each form and saddle to 0.01 eV/Å or for 110 steps, with a saddle kept from moving along its unstable mode, or along its band if none is found. It counts as lost there if its fastest atom's distance to one of its 4 nearest neighbours changes by over 0.3 Å. Any band still running 120 minutes into the search is stopped, and so is any relaxation at 180 minutes.", "Fixed settings of the denser bands in PET-MAD: up to 12 hops that still have no saddle, and may decide the easiest path or the barrier that was asked for, get such bands from two starts, and keep the lower. Those have 7 to 35 images between their ends, whatever number the run has set, and springs of 5 eV/Å². FIRE moves them whole for up to 250 steps, and only then do their top images climb, by BFGS. They are given up 220 minutes into the search, and in this potential the search's other two limits on time are 180 minutes longer than usual.", "Fixed settings of DFT's correction of a hop: it takes up to 10 quasi-Newton steps, which start from the potential's force constants and move no atom over 0.2 Å. They end once the next is predicted to change the energy by under 0.02 eV, or 0.06 after the last that is allowed, and that change is added. A saddle whose first forces reach 0.15 eV/Å (rms) is also tested by a step off it, if any step is left.", "The remaining notes are on the crystal's structure and ground state.", "A real form can lie above another if it is made at high pressure or temperature. DFT can also misrank two forms, as r²SCAN puts rutile above anatase, and hcp Co above bcc."], "caution": "Some of these results are doubtful; see the notes after them.", "structure": {"origin_choice": 2, "cell": {"a": 4.142, "c": 24.957}, "sites": [["Mg", "8e", 0, 0.25, 0.2932], ["Al", "8e", 0, 0.25, 0.1255], ["Al", "8e", 0, 0.25, 0.7931]], "relaxed_in": "r²SCAN", "starting_structure": "a calculated one from the Materials Project"}, "values": {"barrier_eV": 0.0, "path_crosses_the_crystal": "in the ab plane", "hops_calculated_in_DFT": [{"between": "form A and form B", "length_Å": 1.21, "direction": "along a", "saddle_above_the_lowest_form_eV": 0.0}], "energy_above_the_lowest_form_eV": {"form A": 0.0, "form B": 0.0}, "size_correction_in_the_barrier_eV": -0.01, "by_the_learned_potential_alone": {"barrier_eV": 0.01, "energies_along_the_limiting_hop_without_size_correction_eV": [0.0, 0.0, 0.0, 0.0, 0.01, 0.01, 0.01]}}, "ground_state": {"method": "r²SCAN", "program": "dft", "energy_above_hull_meV_per_atom": 35, "magnetic_order": "none"}, "notes_on_the_results": {"notes": ["As the potential relaxes it, without DFT, the interstitial can rest in several forms. Form A is a pair of Al atoms 2.57 Å apart, in place of one on a site of Al1. Form B, which is 0.01 eV lower, is at (0.02, 0.70, 0.12), with 6 Al at 2.59 to 2.66 Å and 6 Mg at 3.21 to 3.57 Å.", "As the potential relaxes it, form B has equivalent places 0.6 Å apart, which the search counts as one. No saddle was sought for the step between them, so if the path needs that step, the barrier may be higher.", "In the potential the limiting hop only rises, with no saddle, so its top is the interstitial at its upper end.", "On the potential's interstitial and saddle, r²SCAN found forces of 0.04 eV/Å (rms). Relaxing them in r²SCAN moved atoms by up to 0.04 Å. That took 1 step for the interstitial and 1 step for the saddle.", "Of 29 candidate hops, the potential has a finished band for 12. The search dropped 3 of the 29 beforehand, for lying over about 5 eV halfway or for sliding to another resting place. With no correction for the cell's size, it has the limiting hop's top at 0.01 eV. The lowest hops that this calculation left to the potential are one from form A to form B, in which 3 atoms move, but not in step, by 4.37, 2.09 and 1.36 Å, with its top at 1.07 eV; one from form B to form B, in which 2 atoms move together, by 4.56 and 2.09 Å, at 1.07 eV; one from form A to form B, in which 3 atoms move together, by 4.56, 2.17 and 1.21 Å, at 1.08 eV. Those with no finished band include one from form A to form B, in which 3 atoms move, by 4.76, 4.67 and 1.21 Å, whose roughly relaxed middle lies at 0.07 eV.", "No barrier is given for all three directions, since the search in the learned potential failed to reach the saddle of a hop that may decide the barrier, and a second search, in PET-OMat, gave no sound path either.", "In the supercell the potential has 0.01 eV for the saddle that limits its own easiest path, and on the same structures, with no atom moved, a second potential, PET-OMat, has 0.01 eV.", "The remaining notes are on the crystal's structure and ground state.", "The crystal lies 35 meV per atom above another structure of this formula, one from the Materials Project in space group P6_3/mmc."]}, "run_times": {"this_property": ["The learned potential PET-MAD, relaxations and nudged elastic bands for an interstitial's hops, then single points of the smaller cell in PET-OMat (109 atoms, at least 12 paths, minima and saddles relaxed again with 217 atoms): 2.5 h on 16 vCPUs (AMD EPYC).", "The learned potential PET-MAD, finite-difference Hessian to precondition DFT's steps, 3 runs (109 atoms): 2.3 to 2.8 min each on 4 vCPUs (AMD EPYC), summing to 7.9 min.", "r²SCAN single point, 6 runs (109 atoms, 32 k-points): 2.0 to 4.1 min each on 16 vCPUs (Intel Xeon), summing to 20 min.", "Together these used 45 vCPU-hours."]}}